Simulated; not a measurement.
{"title": "Infrared bands before and after a step. First ligand exchange, on hydroxylated monoclinic HfO₂(-111), with 2.3 terminal OH and 2.3 bridging OH per nm²: SiMe₂(NMe₂)₂ binds at O–H and loses NMe₂ as HNMe₂", "sort": "first ligand exchange", "process": "Steps of this sort occur in an inhibitor's adsorption for area-selective deposition. These molecules and this surface are one of many combinations that were calculated for comparison, and need not be a working process.", "equation": "O–H* + SiMe₂(NMe₂)₂ → O–SiMe₂(NMe₂)* + HNMe₂", "notation": "A star marks what is bound to the surface. Me is methyl and NMe₂ is dimethylamido.", "surface": "hydroxylated monoclinic HfO₂(-111), with 2.3 terminal OH and 2.3 bridging OH per nm²", "molecules": ["SiMe₂(NMe₂)₂, bis(dimethylamino)dimethylsilane", "HNMe₂, dimethylamine"], "series": [{"series": "on several surfaces: SiMe₂(NMe₂)₂ binds at X–H and loses NMe₂ as HNMe₂", "what_changes": "the surface", "here": "hydroxylated monoclinic HfO₂(-111), with 2.3 terminal OH and 2.3 bridging OH per nm²"}, {"series": "on hydroxylated monoclinic HfO₂(-111), with 2.3 terminal OH and 2.3 bridging OH per nm²: SiMe₂L₂ binds at O–H and loses L as HL", "what_changes": "the ligand L", "here": "NMe₂"}, {"series": "on hydroxylated monoclinic HfO₂(-111), with 2.3 terminal OH and 2.3 bridging OH per nm²: a precursor of Si binds at O–H and loses NMe₂ as HNMe₂", "what_changes": "the rest of the precursor", "here": "SiMe₂(NMe₂)₂"}], "method": {"structures": "The slab was cut from the bulk crystal, with 3 trilayers, of which the lowest is held. Water was split on it, at places that were sought with the learned potential PET-MAD and ranked in r²SCAN+rVV10. Its back has the same ending, which is held too. The cell has r²SCAN+rVV10's own lattice constants. A terminal OH can lean over to bridge two Hf at almost no change of energy, so an adsorbate can move it. On the like face of ZrO₂ every OH is bridging. A learned potential (or in a few steps a rule) proposed the step's product, and r²SCAN+rVV10 in our DFT code relaxed it and the surface before the step. Lower forms may exist. The periodic cell is 11.87 by 12.09 Å at 114°, with about 10 Å of vacuum along z. For this record each method relaxed all but the 45 held atoms again, in that same cell, by our quasi-Newton optimiser on VASP's forces, to 0.015 eV/Å unless a doubt says otherwise.", "dft": "Plane-wave PAW DFT in VASP 6.6.1, with a cutoff of 520 eV, the Γ point alone, Gaussian smearing of 0.01 eV, a dipole correction, and no spin unless a note says so. A value is r²SCAN+rVV10's unless it names another method.", "vibrations": "Each method's force constants are from central differences of its forces, at ±0.03 Å, or ±0.015 Å for an H on C, N, O, F or another H. Only the atoms whose positions are listed move: the added and the reacting groups, some other groups whose bond to H the step stretches, shortens or turns, and some of the atoms that hold them. The others are held in place, and atoms that a translation of the slab relates share their constants.", "bands": "A band gathers nearby modes with one assignment, and gives their summed intensity and their mean wavenumber, weighted by the intensities of r²SCAN+rVV10's modes. Another method's modes, and those with every moving H replaced by D, are matched by overlap, and left out where that is poor. Modes under 300 cm⁻¹ aren't given, nor the slab's own, nor most that are dark because like groups move out of phase. A band's coupling is the kinetic energy that the held neighbours would have as free masses, as a share of its own. It's stated from 4%, where the band is less sure, and the band is left out from 8%, or from 30% for a ligand's own motion. Some that are given still lie among the slab's own phonons, and would mix with them.", "assignments": "Our code makes the assignments, by each bond's share of the potential energy and the bends' kinetic energies. Shares are rough for bends, and for bonds in a ring or a bridge, so a name with a share under half is unsure too. “On” lists a group's bonded neighbours, and a dash says nothing of a bond's order. Symmetric and antisymmetric compare a bridge's bonds to like atoms, and otherwise the like bonds of the atom that is named first. A skeletal bend changes the directions of the named atom's bonds to heavy atoms. Its share is scaled down above 1100 cm⁻¹, where such motion is mostly recoil. A group is called hydrogen-bonded if its H points towards a C, N, O or F within 2.2 Å, and weakly so within 2.6 Å. Those limits are 2.3 and 2.9 Å for a heavier chalcogen or halogen, and 1.8 and 2.05 Å for a hydride. A force constant is the Cartesian one between the bond's two atoms, along the bond, and not a valence one.", "intensities": "An intensity is the usual double-harmonic one, per mole of cells, for only the named directions of the field. The normal one is from the slope of the whole cell's dipole, so it includes the slab's screening, and is that for a field in the vacuum. That slope is found from the forces in fields of ±0.1 V/Å in PBEsol, and otherwise from the displacements. The in-plane one sums both directions, from PBEsol's Born charges by perturbation theory, with no dipole correction. These are rough on so few k-points, and what their sum misses zero by is taken off the slab's own heavy atoms. ", "anharmonicity": "“With anharmonicity” is an estimate for stretches of H, which takes each bond as a Morse oscillator whose exponent is from DFT's forces at ±0.06 Å, with one exponent for all of a carbon's H. It's rough for hydrogen-bonded groups."}, "known_errors": ["Against 27 measured bands of groups on oxides and nitrides, mostly as powders or films, r²SCAN+rVV10's wavenumbers (with anharmonicity for stretches of H, and otherwise harmonic) are a median 1.5% off, or 27 cm⁻¹, with 11 too high. 25 are within 6%, and the worst is 9% off. Of 24 differences of 20 cm⁻¹ or more between like bands, 19 have the right sign, and their median error is 60%. 2 more measured bands couldn't be matched with a calculated one. 1 hadn't finished, and couldn't turn the verdict. That missed our marks, which were a median of 2.5%, nine in ten within 6%, four signs in five, and differences to 50%.", "Intensities weren't checked on surfaces. In 21 measured bands of 8 small gases, r²SCAN+rVV10's are a median 18% off, and lie between 0.7 and 1.6 times the measured ones, which are themselves unsure by 10 to 20%.", "The former's intensities of over 10 km/mol changed by a median of under 1% (at most 87%).", "The former's intensities of over 10 km/mol changed by a median 3% (at most 25%).", "Wavenumbers are unscaled, and are for this one structure at rest, with its periodic images moving in phase. Overtones, Fermi resonances, line widths, temperature, other conformers and sites, and coupling to groups that are held are all left out."], "before_the_step": {"moving_atoms": "HfH₂O₂", "modes_given": "7 of 15", "bands": [{"assignment": "O–H stretch of OH on Hf", "at": "O121", "modes": 1, "harmonic_per_cm": {"r²SCAN+rVV10": 3809, "rev-vdW-DF2": 3684, "PBEsol": 3704}, "with_anharmonicity_per_cm": 3623, "harmonic_with_D_per_cm": 2772, "bond_Å": {"r²SCAN+rVV10": 0.961, "rev-vdW-DF2": 0.972, "PBEsol": 0.972}, "force_constant_eV_per_Å2": 49.7}, {"assignment": "O–H stretch of hydrogen-bonded OH on two Hf", "at": "O115", "modes": 1, "harmonic_per_cm": {"r²SCAN+rVV10": 3112, "rev-vdW-DF2": 2949, "PBEsol": 2687}, "with_anharmonicity_per_cm": 2813, "harmonic_with_D_per_cm": 2270, "bond_Å": {"r²SCAN+rVV10": 0.997, "rev-vdW-DF2": 1.012, "PBEsol": 1.03}, "force_constant_eV_per_Å2": 34.0, "hydrogen_bond": "1.73 Å from H to O"}, {"assignment": "bend of OH on two Hf", "at": "O115", "modes": 1, "harmonic_per_cm": {"r²SCAN+rVV10": 1088, "rev-vdW-DF2": 1080, "PBEsol": 1147}, "harmonic_with_D_per_cm": 789, "normal_intensity_km_per_mol": {"r²SCAN+rVV10": 0.4, "rev-vdW-DF2": 0.2, "PBEsol": 0.0}}, {"assignment": "bend of OH on two Hf", "at": "O115", "modes": 1, "harmonic_per_cm": {"r²SCAN+rVV10": 943, "rev-vdW-DF2": 947, "PBEsol": 1022}, "harmonic_with_D_per_cm": 686}, {"assignment": "bend of OH on Hf", "at": "O121", "modes": 1, "harmonic_per_cm": {"r²SCAN+rVV10": 689, "rev-vdW-DF2": 679, "PBEsol": 685}, "normal_intensity_km_per_mol": {"r²SCAN+rVV10": 26, "rev-vdW-DF2": 23, "PBEsol": 18}, "in_plane_intensity_km_per_mol": {"PBEsol": 86}}, {"assignment": "Hf–O stretch of OH on Hf", "at": "O121", "share_percent": 75, "mixed_with": "torsion of OH on Hf (19%)", "modes": 1, "harmonic_per_cm": {"r²SCAN+rVV10": 536, "PBEsol": 508}, "normal_intensity_km_per_mol": {"r²SCAN+rVV10": 2.7, "PBEsol": 29}, "bond_Å": {"r²SCAN+rVV10": 2.037, "rev-vdW-DF2": 2.05, "PBEsol": 2.049}, "force_constant_eV_per_Å2": 12.6}, {"assignment": "torsion of OH on Hf", "at": "O121", "share_percent": 62, "mixed_with": "Hf–O stretch of OH on Hf (24%)", "modes": 1, "harmonic_per_cm": {"r²SCAN+rVV10": 533, "PBEsol": 537}, "normal_intensity_km_per_mol": {"r²SCAN+rVV10": 61, "PBEsol": 39}, "in_plane_intensity_km_per_mol": {"PBEsol": 45}}], "strongest_left_out_for_their_coupling": ["antisymmetric Hf–O stretch of OH on two Hf", "symmetric Hf–O stretch of OH on two Hf"], "agreement": "rev-vdW-DF2's wavenumbers lie a mean 2.1% below r²SCAN+rVV10's, and it agrees on the order of 1 of 1 pair of bands 20 to 200 cm⁻¹ apart. PBEsol's wavenumbers lie a mean 1.1% below r²SCAN+rVV10's, and it agrees on the order of 3 of 3 pairs of bands 20 to 200 cm⁻¹ apart.", "positions_Å": "Hf97 -3.62 9.28 13.55; O115 -5.19 6.40 14.84; H118 -4.68 7.15 15.24; O121 -3.91 8.69 15.47; H124 -3.13 8.65 16.02"}, "after_the_step": {"moving_atoms": "Hf₂SiC₄H₁₃NO₂", "modes_given": "47 of 69", "bands": [{"assignment": "O–H stretch of hydrogen-bonded OH on two Hf", "at": "O115", "modes": 1, "harmonic_per_cm": {"r²SCAN+rVV10": 3552, "rev-vdW-DF2": 3391, "PBEsol": 3346}, "with_anharmonicity_per_cm": 3336, "harmonic_with_D_per_cm": 2586, "bond_Å": {"r²SCAN+rVV10": 0.975, "rev-vdW-DF2": 0.988, "PBEsol": 0.992}, "force_constant_eV_per_Å2": 43.4, "hydrogen_bond": "2.08 Å from H to O"}, {"assignment": "antisymmetric C–H stretch of CH₃ on N", "at": "C145 C147", "modes": 2, "harmonic_per_cm": {"r²SCAN+rVV10": 3130, "rev-vdW-DF2": 3045, "PBEsol": 3050}, "range_per_cm": [3127, 3135], "with_anharmonicity_per_cm": 3004, "harmonic_with_D_per_cm": 2319, "normal_intensity_km_per_mol": {"r²SCAN+rVV10": 0.4, "rev-vdW-DF2": 0.4, "PBEsol": 0.3}, "in_plane_intensity_km_per_mol": {"PBEsol": 15}, "bond_Å": {"r²SCAN+rVV10": 1.09, "rev-vdW-DF2": 1.098, "PBEsol": 1.101}, "force_constant_eV_per_Å2": 30.6}, {"assignment": "antisymmetric C–H stretch of CH₃ on Si", "at": "C128 C132", "share_percent": 80, "mixed_with": "antisymmetric C–H stretch of CH₃ on N (12%)", "modes": 5, "harmonic_per_cm": {"r²SCAN+rVV10": 3085, "rev-vdW-DF2": 3002, "PBEsol": 3019}, "range_per_cm": [3058, 3108], "by_field_per_cm": {"normal": 3081, "in_plane": 3087}, "with_anharmonicity_per_cm": 2958, "harmonic_with_D_per_cm": 2281, "normal_intensity_km_per_mol": {"r²SCAN+rVV10": 14, "rev-vdW-DF2": 12, "PBEsol": 7.3}, "in_plane_intensity_km_per_mol": {"PBEsol": 31}, "bond_Å": {"r²SCAN+rVV10": 1.095, "rev-vdW-DF2": 1.103, "PBEsol": 1.105}, "force_constant_eV_per_Å2": 29.9}, {"assignment": "antisymmetric C–H stretch of CH₃ on N", "at": "C145", "modes": 1, "harmonic_per_cm": {"r²SCAN+rVV10": 3047, "rev-vdW-DF2": 2965, "PBEsol": 2976}, "with_anharmonicity_per_cm": 2922, "harmonic_with_D_per_cm": 2257, "normal_intensity_km_per_mol": {"r²SCAN+rVV10": 6.9, "rev-vdW-DF2": 4.8, "PBEsol": 4.2}, "in_plane_intensity_km_per_mol": {"PBEsol": 10}, "bond_Å": {"r²SCAN+rVV10": 1.096, "rev-vdW-DF2": 1.105, "PBEsol": 1.107}, "force_constant_eV_per_Å2": 29.0}, {"assignment": "symmetric C–H stretch of CH₃ on Si", "at": "C132", "modes": 1, "harmonic_per_cm": {"r²SCAN+rVV10": 3011, "rev-vdW-DF2": 2935, "PBEsol": 2949}, "with_anharmonicity_per_cm": 2884, "harmonic_with_D_per_cm": 2164, "normal_intensity_km_per_mol": {"r²SCAN+rVV10": 4.8, "rev-vdW-DF2": 4.4, "PBEsol": 2.2}, "in_plane_intensity_km_per_mol": {"PBEsol": 0.0}, "bond_Å": {"r²SCAN+rVV10": 1.094, "rev-vdW-DF2": 1.103, "PBEsol": 1.104}, "force_constant_eV_per_Å2": 30.0}, {"assignment": "symmetric C–H stretch of CH₃ on N", "at": "C145 C147", "modes": 2, "harmonic_per_cm": {"r²SCAN+rVV10": 2992, "rev-vdW-DF2": 2912, "PBEsol": 2914}, "range_per_cm": [2982, 3000], "by_field_per_cm": {"normal": 2990, "in_plane": 2998}, "with_anharmonicity_per_cm": 2866, "harmonic_with_D_per_cm": 2151, "normal_intensity_km_per_mol": {"r²SCAN+rVV10": 41, "rev-vdW-DF2": 43, "PBEsol": 41}, "in_plane_intensity_km_per_mol": {"PBEsol": 18}, "bond_Å": {"r²SCAN+rVV10": 1.096, "rev-vdW-DF2": 1.105, "PBEsol": 1.107}, "force_constant_eV_per_Å2": 28.9}, {"assignment": "symmetric C–H stretch of CH₃ on Si", "at": "C128", "modes": 1, "harmonic_per_cm": {"r²SCAN+rVV10": 2969, "rev-vdW-DF2": 2901, "PBEsol": 2892}, "with_anharmonicity_per_cm": 2841, "harmonic_with_D_per_cm": 2139, "normal_intensity_km_per_mol": {"r²SCAN+rVV10": 0.0, "rev-vdW-DF2": 1.1, "PBEsol": 0.3}, "in_plane_intensity_km_per_mol": {"PBEsol": 1.7}, "bond_Å": {"r²SCAN+rVV10": 1.099, "rev-vdW-DF2": 1.107, "PBEsol": 1.11}, "force_constant_eV_per_Å2": 28.9}, {"assignment": "antisymmetric deformation of CH₃ on N", "at": "C145 C147", "modes": 4, "harmonic_per_cm": {"r²SCAN+rVV10": 1492, "rev-vdW-DF2": 1448, "PBEsol": 1421}, "range_per_cm": [1476, 1508], "harmonic_with_D_per_cm": 1074, "normal_intensity_km_per_mol": {"r²SCAN+rVV10": 13, "rev-vdW-DF2": 13, "PBEsol": 16}, "in_plane_intensity_km_per_mol": {"PBEsol": 51}}, {"assignment": "antisymmetric deformation of CH₃ on Si", "at": "C128 C132", "modes": 4, "harmonic_per_cm": {"r²SCAN+rVV10": 1466, "rev-vdW-DF2": 1423, "PBEsol": 1399}, "range_per_cm": [1443, 1491], "harmonic_with_D_per_cm": 1056, "normal_intensity_km_per_mol": {"r²SCAN+rVV10": 2.1, "rev-vdW-DF2": 1.9, "PBEsol": 2.2}, "in_plane_intensity_km_per_mol": {"PBEsol": 17}}, {"assignment": "umbrella of CH₃ on N", "at": "C145 C147", "modes": 2, "harmonic_per_cm": {"r²SCAN+rVV10": 1446, "rev-vdW-DF2": 1406, "PBEsol": 1380}, "range_per_cm": [1424, 1453], "normal_intensity_km_per_mol": {"r²SCAN+rVV10": 0.3, "rev-vdW-DF2": 0.3, "PBEsol": 0.8}, "in_plane_intensity_km_per_mol": {"PBEsol": 4.9}}, {"assignment": "umbrella of CH₃ on Si", "at": "C128 C132", "modes": 2, "harmonic_per_cm": {"r²SCAN+rVV10": 1260, "rev-vdW-DF2": 1232, "PBEsol": 1201}, "range_per_cm": [1254, 1268], "by_field_per_cm": {"normal": 1268, "in_plane": 1256}, "harmonic_with_D_per_cm": 1003, "normal_intensity_km_per_mol": {"r²SCAN+rVV10": 32, "rev-vdW-DF2": 28, "PBEsol": 34}, "in_plane_intensity_km_per_mol": {"PBEsol": 65}}, {"assignment": "rock of CH₃ on N", "at": "C145 C147", "share_percent": 68, "modes": 1, "harmonic_per_cm": {"r²SCAN+rVV10": 1241, "rev-vdW-DF2": 1203, "PBEsol": 1191}, "normal_intensity_km_per_mol": {"r²SCAN+rVV10": 2.0, "rev-vdW-DF2": 1.4, "PBEsol": 3.1}, "in_plane_intensity_km_per_mol": {"PBEsol": 11}}, {"assignment": "rock of CH₃ on N", "at": "C145 C147", "modes": 1, "harmonic_per_cm": {"r²SCAN+rVV10": 1186, "rev-vdW-DF2": 1148, "PBEsol": 1134}, "harmonic_with_D_per_cm": 970, "normal_intensity_km_per_mol": {"r²SCAN+rVV10": 0.6, "rev-vdW-DF2": 0.6, "PBEsol": 0.3}, "in_plane_intensity_km_per_mol": {"PBEsol": 0.9}}, {"assignment": "rock of CH₃ on N", "at": "C145 C147", "share_percent": 72, "modes": 2, "harmonic_per_cm": {"r²SCAN+rVV10": 1116, "rev-vdW-DF2": 1085, "PBEsol": 1088}, "range_per_cm": [1115, 1122], "normal_intensity_km_per_mol": {"r²SCAN+rVV10": 1.1, "rev-vdW-DF2": 1.3, "PBEsol": 1.5}, "in_plane_intensity_km_per_mol": {"PBEsol": 46}}, {"assignment": "antisymmetric N–C stretch of CH₃ on N", "at": "C145 C147", "share_percent": 73, "modes": 1, "harmonic_per_cm": {"r²SCAN+rVV10": 1034, "rev-vdW-DF2": 1008, "PBEsol": 1018}, "normal_intensity_km_per_mol": {"r²SCAN+rVV10": 0.6, "rev-vdW-DF2": 0.3, "PBEsol": 0.0}, "in_plane_intensity_km_per_mol": {"PBEsol": 17}, "bond_Å": {"r²SCAN+rVV10": 1.487, "rev-vdW-DF2": 1.491, "PBEsol": 1.48}, "force_constant_eV_per_Å2": 16.4}, {"assignment": "Si–O stretch of O on Hf and Si", "at": "O121", "modes": 1, "harmonic_per_cm": {"r²SCAN+rVV10": 955, "rev-vdW-DF2": 916, "PBEsol": 922}, "harmonic_with_D_per_cm": 941, "bond_Å": {"r²SCAN+rVV10": 1.625, "rev-vdW-DF2": 1.642, "PBEsol": 1.639}, "force_constant_eV_per_Å2": 25.8}, {"assignment": "bend of OH on two Hf", "at": "O115", "modes": 1, "harmonic_per_cm": {"r²SCAN+rVV10": 934, "rev-vdW-DF2": 929, "PBEsol": 947}, "harmonic_with_D_per_cm": 682}, {"assignment": "symmetric N–C stretch of CH₃ on N", "at": "C145 C147", "modes": 1, "harmonic_per_cm": {"r²SCAN+rVV10": 909, "rev-vdW-DF2": 885, "PBEsol": 908}, "harmonic_with_D_per_cm": 805, "normal_intensity_km_per_mol": {"r²SCAN+rVV10": 14, "rev-vdW-DF2": 16, "PBEsol": 19}, "in_plane_intensity_km_per_mol": {"PBEsol": 63}, "bond_Å": {"r²SCAN+rVV10": 1.487, "rev-vdW-DF2": 1.491, "PBEsol": 1.48}, "force_constant_eV_per_Å2": 16.4}, {"assignment": "rock of CH₃ on Si", "at": "C128 C132", "share_percent": 69, "modes": 3, "harmonic_per_cm": {"r²SCAN+rVV10": 817, "rev-vdW-DF2": 798, "PBEsol": 786}, "range_per_cm": [785, 836], "by_field_per_cm": {"normal": 796, "in_plane": 820}, "harmonic_with_D_per_cm": 699, "normal_intensity_km_per_mol": {"r²SCAN+rVV10": 44, "rev-vdW-DF2": 38, "PBEsol": 42}, "in_plane_intensity_km_per_mol": {"PBEsol": 320}}, {"assignment": "rock of CH₃ on Si", "at": "C128 C132", "modes": 1, "harmonic_per_cm": {"r²SCAN+rVV10": 730, "rev-vdW-DF2": 715, "PBEsol": 698}, "harmonic_with_D_per_cm": 567, "normal_intensity_km_per_mol": {"r²SCAN+rVV10": 0.0, "rev-vdW-DF2": 0.0, "PBEsol": 0.2}, "in_plane_intensity_km_per_mol": {"PBEsol": 1.4}}, {"assignment": "bend of OH on two Hf", "at": "O115", "modes": 1, "harmonic_per_cm": {"r²SCAN+rVV10": 723, "rev-vdW-DF2": 736, "PBEsol": 754}, "harmonic_with_D_per_cm": 531}, {"assignment": "Si–C stretch of CH₃ on Si", "at": "C128 C132", "share_percent": 58, "mixed_with": "rock of CH₃ on Si (18%)", "modes": 2, "harmonic_per_cm": {"r²SCAN+rVV10": 686, "rev-vdW-DF2": 666, "PBEsol": 665}, "harmonic_with_D_per_cm": 582, "bond_Å": {"r²SCAN+rVV10": 1.871, "rev-vdW-DF2": 1.881, "PBEsol": 1.876}, "force_constant_eV_per_Å2": 14.5}, {"assignment": "Si–N stretch of N on two C, Hf and Si", "at": "N146", "share_percent": 30, "mixed_with": "symmetric Si–C stretch of CH₃ on Si (25%)", "modes": 1, "harmonic_per_cm": {"r²SCAN+rVV10": 607, "rev-vdW-DF2": 583, "PBEsol": 588}, "harmonic_with_D_per_cm": 538, "bond_Å": {"r²SCAN+rVV10": 1.818, "rev-vdW-DF2": 1.833, "PBEsol": 1.83}, "force_constant_eV_per_Å2": 11.8}, {"assignment": "Hf–O stretch of O on Hf and Si", "at": "O121", "share_percent": 50, "mixed_with": "skeletal bend at Si on two C, N and O (17%)", "coupling_percent": 5, "modes": 1, "harmonic_per_cm": {"r²SCAN+rVV10": 490, "rev-vdW-DF2": 472, "PBEsol": 473}, "harmonic_with_D_per_cm": 462, "bond_Å": {"r²SCAN+rVV10": 2.043, "rev-vdW-DF2": 2.053, "PBEsol": 2.046}, "force_constant_eV_per_Å2": 10.2}, {"assignment": "skeletal bend at N on two C, Hf and Si", "at": "N146", "share_percent": 32, "mixed_with": "skeletal bend at Si on two C, N and O (24%); Hf–O stretch of O on Hf and Si (23%)", "modes": 1, "harmonic_per_cm": {"r²SCAN+rVV10": 470, "rev-vdW-DF2": 450, "PBEsol": 446}, "harmonic_with_D_per_cm": 405, "normal_intensity_km_per_mol": {"r²SCAN+rVV10": 0.0, "rev-vdW-DF2": 0.4, "PBEsol": 2.0}}, {"assignment": "skeletal bend at Si on two C, N and O", "at": "Si127", "share_percent": 36, "coupling_percent": 5, "modes": 2, "harmonic_per_cm": {"r²SCAN+rVV10": 367, "rev-vdW-DF2": 355, "PBEsol": 349}, "range_per_cm": [359, 379], "harmonic_with_D_per_cm": 335, "normal_intensity_km_per_mol": {"r²SCAN+rVV10": 1.6, "rev-vdW-DF2": 1.5, "PBEsol": 1.3}}, {"assignment": "torsion of CH₃ on N", "at": "C147", "share_percent": 65, "mixed_with": "skeletal bend at Si on two C, N and O (16%)", "modes": 1, "harmonic_per_cm": {"r²SCAN+rVV10": 355, "rev-vdW-DF2": 339, "PBEsol": 322}, "normal_intensity_km_per_mol": {"r²SCAN+rVV10": 0.1, "rev-vdW-DF2": 0.0, "PBEsol": 0.0}}, {"assignment": "torsion of CH₃ on N", "at": "C145", "share_percent": 41, "mixed_with": "torsion of CH₃ on Si (38%)", "modes": 1, "harmonic_per_cm": {"r²SCAN+rVV10": 308, "PBEsol": 286}, "harmonic_with_D_per_cm": 234, "normal_intensity_km_per_mol": {"r²SCAN+rVV10": 0.2, "PBEsol": 0.2}}], "strongest_left_out_for_their_coupling": ["antisymmetric Hf–O stretch of OH on two Hf", "symmetric Hf–O stretch of OH on two Hf"], "agreement": "rev-vdW-DF2's wavenumbers lie a mean 2.8% below r²SCAN+rVV10's, and it agrees on the order of 53 of 54 pairs of bands 20 to 200 cm⁻¹ apart. PBEsol's wavenumbers lie a mean 3.3% below r²SCAN+rVV10's, and it agrees on the order of 57 of 58 pairs of bands 20 to 200 cm⁻¹ apart."}, "difference_spectrum": {"about": "r²SCAN+rVV10's harmonic spectrum of the moving groups alone, after the step less before, for a field along the normal, with Gaussian lines 20 cm⁻¹ wide at half height. These are its largest peaks above 990 cm⁻¹ that come from the bands given, each as the km/mol of one line of the same height. A band that only shifts makes a loss beside a gain, though one of the two can be too low or too weak to be listed. Gases aren't included. Nor are any groups that were held, whose intensities can change by as much or more, as an adsorbate screens or turns them.", "peaks": [{"per_cm": 3809, "mostly": "O–H stretch of OH on Hf"}, {"per_cm": 3552, "mostly": "O–H stretch of hydrogen-bonded OH on two Hf"}, {"per_cm": 3112, "mostly": "O–H stretch of hydrogen-bonded OH on two Hf"}, {"per_cm": 3086, "gain": 10, "mostly": "antisymmetric C–H stretch of CH₃ on Si"}, {"per_cm": 3049, "gain": 8.2, "mostly": "antisymmetric C–H stretch of CH₃ on N"}, {"per_cm": 2996, "gain": 23, "mostly": "symmetric C–H stretch of CH₃ on N"}, {"per_cm": 2984, "mostly": "symmetric C–H stretch of CH₃ on N"}, {"per_cm": 1503, "gain": 7.3, "mostly": "antisymmetric deformation of CH₃ on N"}, {"per_cm": 1484, "gain": 5.7, "mostly": "antisymmetric deformation of CH₃ on N"}, {"per_cm": 1268, "gain": 32, "mostly": "umbrella of CH₃ on Si"}, {"per_cm": 1115, "gain": 1.1, "mostly": "rock of CH₃ on N"}], "held_groups": "By PBEsol's forces in fields of ±0.1 V/Å, and with each bond as a local mode, the held bonds' stretches' summed normal intensity goes from 104 to 47 km/mol for 4 O–H."}, "notes": ["One torsion of CH₃ on Si after the step is left out, for its numerical noise."], "run_times": ["r²SCAN+rVV10 relaxation in VASP, after a rough warm-up in PBEsol, 3 runs (126 to 143 atoms): 1,582 to 7,788 s each on 32 vCPUs (AMD EPYC, Intel Xeon).", "r²SCAN+rVV10 force constants and dipole derivatives by finite differences in VASP, after a rough warm-up in PBEsol, 10 runs (126 to 143 atoms): 2,713 to 8,224 s each on 32 vCPUs (AMD EPYC, Intel Xeon).", "rev-vdW-DF2 relaxation in VASP, after a rough warm-up in PBEsol, 3 runs (126 to 143 atoms): 1,130 to 11,230 s each on 16 vCPUs (AMD EPYC).", "rev-vdW-DF2 force constants and dipole derivatives by finite differences in VASP, after a rough warm-up in PBEsol, 7 runs (126 to 143 atoms): 2,540 to 11,867 s each on 16 vCPUs (AMD EPYC).", "PBEsol relaxation in VASP, after a rough warm-up in PBEsol, 3 runs (126 to 143 atoms): 1,282 to 9,622 s each on 16 vCPUs (AMD EPYC, Intel Xeon).", "PBEsol force constants and dipole derivatives by finite differences in VASP, after a rough warm-up in PBEsol, 7 runs (126 to 143 atoms): 1,707 to 7,552 s each on 16 vCPUs (AMD EPYC, Intel Xeon).", "PBEsol Born charges by perturbation theory in VASP, after a rough warm-up in PBEsol, 2 runs (126 to 143 atoms): 9,593 to 10,518 s each on 16 vCPUs (AMD EPYC, Intel Xeon).", "PBEsol forces in two fields along the normal in VASP, after a rough warm-up in PBEsol, 2 runs (126 to 143 atoms): 665 to 695 s each on 16 vCPUs (AMD EPYC)."]}